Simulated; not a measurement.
{"formula": "V(BF4)2", "space_group": "C2/m", "property": "dielectric response", "method": {"name": "r²SCAN+U+rVV10 (U = 1 eV on V) finite displacements for the vibrations and the Born charges, by forces and Berry phases, and HSE06 perturbation theory for the electronic permittivity, at 0 K, in its magnetic order", "program": "dft", "known_error": "In our tests of this method on magnetic insulators in which HSE06 gave a value, most of them with a U, the electronic permittivity was typically 5% from the measured one (12 crystals, whose mean errors reached 10%), and the static one typically 7% (15, many measured at room temperature, whose mean errors reached 21%), but no tested crystal was made of layers or chains."}, "notes": ["Perturbation theory here doesn't take r²SCAN with spin, so the electronic permittivity is HSE06's, on the same structure.", "The indices and the reflectance, at normal incidence, hold well below the gap and above the vibrations, and the polarisability is by Clausius and Mossotti's relation. A single permittivity is a mean over directions, and the single index and the reflectance follow from the mean electronic permittivity. The principal indices are listed lowest first, and the birefringence is their spread.", "Tensors have x along a and y in the plane of a and b, and a Born tensor is that of the atom at its site's listed position, with a row for each direction of the field. An element's sites are numbered in the structure's order.", "The listed frequencies are harmonic, at Γ and transverse, with each degenerate set given once. Stability away from Γ wasn't calculated.", "The remaining notes are on the crystal's structure and ground state.", "In our tests on five chlorides and bromides, the gap in r²SCAN with a U was up to 1.5 eV too narrow. We have tested no fluoride, whose gap may be several eV too narrow.", "r²SCAN+U+rVV10 can choose the wrong magnetic order, or give one to a crystal that really has none."], "caution": "The crystal's structure or ground state is in some doubt; see the notes after the results.", "structure": {"cell": {"a": 9.36, "b": 5.703, "c": 4.84, "beta": 102.56}, "sites": [["V", "2a", 0, 0, 0], ["B", "4i", 0.1997, 0, 0.6707], ["F", "4i", 0.1616, 0, 0.3708], ["F", "4i", 0.3462, 0, 0.7625], ["F", "8j", 0.13, 0.1951, 0.7719]], "relaxed_in": "r²SCAN+U+rVV10 (U = 1 eV on V)", "starting_structure": "a calculated one from the Alexandria database"}, "values": {"static_permittivity": 3.38, "electronic_permittivity": 1.92, "ionic_permittivity": 1.46, "refractive_index": 1.39, "principal_refractive_indices": [1.355, 1.391, 1.414], "birefringence": 0.058, "reflectance_below_the_gap": 0.026, "electronic_polarisability_Å3_per_formula_unit": 7.08, "static_permittivity_tensor": [[3.11, 0, -0.37], [0, 3.29, 0], [-0.37, 0, 3.75]], "electronic_permittivity_tensor": [[1.96, 0, -0.03], [0, 1.84, 0], [-0.03, 0, 1.98]], "born_charges_e": [{"site": "V", "mean": 2.14, "tensor": [[2.36, 0, -0.26], [0, 1.54, 0], [-0.18, 0, 2.53]]}, {"site": "B", "mean": 2.33, "tensor": [[2.44, 0, -0.03], [0, 1.93, 0], [-0.17, 0, 2.61]]}, {"site": "F1", "mean": -0.94, "tensor": [[-0.6, 0, -0.22], [0, -0.46, 0], [-0.23, 0, -1.75]]}, {"site": "F2", "mean": -0.8, "tensor": [[-1.16, 0, -0.23], [0, -0.61, 0], [-0.2, 0, -0.64]]}, {"site": "F3", "mean": -0.83, "tensor": [[-0.93, 0.1, 0.3], [0.1, -0.82, -0.09], [0.34, -0.12, -0.74]]}], "infrared_active_frequencies_cm-1": [96, 137, 157, 281, 306, 318, 341, 441, 497, 501, 576, 767, 928, 974, 1225], "permittivity_that_each_adds": [0.3, 0.03, 0.01, 0.29, 0.01, 0.19, 0.0, 0.09, 0.02, 0.02, 0.02, 0.02, 0.13, 0.22, 0.11], "other_optical_frequencies_cm-1": [90, 102, 133, 183, 202, 242, 322, 409, 509, 514, 585, 771, 959, 969, 1210], "highest_polar_longitudinal_frequency_cm-1": 1330}, "ground_state": {"method": "r²SCAN+U+rVV10", "program": "dft", "energy_above_hull_meV_per_atom": 37, "magnetic_order": "ferromagnetic", "kind_of_order_is_decided_in_this_method": false}, "notes_on_the_results": {"notes": ["Of the 1.46 that the ions add to the mean permittivity, 0.30 comes from the vibration at 96 cm⁻¹ (kinetic energy 63% F and 35% V), 0.29 from that at 281 cm⁻¹ (64% V and 36% F) and 0.22 from that at 974 cm⁻¹ (82% B and 17% F). The polar vibrations' mean frequency, weighted by what each adds and taken over inverse squares, is 187 cm⁻¹.", "The lowest optical vibration's kinetic energy is 97% F, and the highest one's 76% B and 24% F.", "The structure's symmetry forbids piezoelectricity.", "For comparison, the crystal was relaxed again and calculated wholly in PBEsol, with a U of 2.4 eV on V, without dispersion forces. Its volume there is 35.8% larger. Its gap on the k-mesh is then 3.55 eV. That gives a mean electronic permittivity of 1.74 and a static one of 2.59, with the lowest vibration at 29 cm⁻¹. That relaxation, and any run in PBEsol with phonons or Berry phases, count in this record's times, but not in its values.", "The remaining notes are on the crystal's structure and ground state.", "The crystal's relaxation moved far from the starting structure.", "The crystal lies 37 meV per atom above another structure of this formula, one built by analogy with a form of HgB₂F₈, in space group C2/c.", "The magnetic order is undecided, since the lowest states are too close to rank with confidence."]}, "run_times": {"this_property": ["r²SCAN+U+rVV10 finite-difference Γ-point phonons with their ground state (11 atoms, 72 k-points, spin-polarised): 99 s on 16 vCPUs (Intel Xeon).", "r²SCAN+U+rVV10 single point with Berry-phase polarisation, 8 runs (11 atoms, 5×5×5 k-mesh, spin-polarised): 9 to 12 s each on 4 vCPUs (AMD EPYC), summing to 93 s.", "r²SCAN+U+rVV10 single point with Berry-phase polarisation, 13 runs (11 atoms, 5×5×5 k-mesh, spin-polarised): 5 to 17 s each on 16 vCPUs, summing to 2.6 min.", "HSE06 single point (11 atoms, 24 k-points, spin-polarised): 13 s on 16 vCPUs (Intel Xeon).", "HSE06 DFPT permittivity and Born charges with their ground state (11 atoms, 24 k-points, further k-points of its own for the field's response, spin-polarised): 99 s on 16 vCPUs (Intel Xeon).", "PBEsol+U single point (11 atoms, 72 k-points, spin-polarised): 10 s on 4 vCPUs (AMD EPYC).", "PBEsol+U relaxation, 2 runs (11 atoms, spin-polarised): 11 s (60 k-points, 2 steps) and 80 s (72 k-points, 27 steps) on 4 vCPUs (AMD EPYC).", "PBEsol+U relaxation (11 atoms, 216 k-points, spin-polarised, 2 steps): 12 s on 16 vCPUs (AMD EPYC).", "PBEsol+U single point with band energies, 2 runs (11 atoms, 216 k-points, spin-polarised): 9 s (bands at 36 k-points) and 17 s (bands at 117 k-points) on 16 vCPUs (AMD EPYC).", "PBEsol+U DFPT Γ-point phonons, permittivity and Born charges with their ground state (11 atoms, 60 k-points, further k-points of its own for the field's response, spin-polarised): 29 s on 16 vCPUs (Intel Xeon).", "Together these used 2.1 vCPU-hours."]}}